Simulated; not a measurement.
{"material": "amorphous Ga₀.₅Y₀.₅O₁.₂₉N₀.₁₄ on GaN", "family": "amorphous insulators on GaN and silicon carbide", "design": {"channel": "GaN", "host": "Ga", "guest": "Y", "share": 0.5, "nitrogen": 0.1}, "what": "one periodic stack of amorphous Ga₀.₅Y₀.₅O₁.₂₉N₀.₁₄ and GaN(0001), with two interfaces", "formula": "Ga144Y24H18N128O69", "method": "Quenched from the melt with the learned potential PET-MAD, and partly relaxed in r²SCAN with the channel's inner planes held. The barriers use this stack's line-up, HSE06 edges for the channel, and dielectric-dependent PBE0 edges for the vibrating glass. The channel is two mirrored halves, whose backs are capped with hydrogen and face each other across a gap.", "check_against_measurements": {"summary": "Barriers for holes were compared with 18 photoemission values from three groups, mostly of simple oxides on GaN. A change of insulator within one group's values was 0.63 eV off, against 1.03 eV for predicting no change, but among the metal oxides alone it was hardly better than predicting no change. Barriers for electrons failed the same check (1.6 eV off, no better than no change), and oxynitrides, the interface's own dipole and the other properties are unchecked.", "properties": {"barrier for holes": {"bar": "missed, with an error in a change of 0.63 eV, where 0.5 was allowed and predicting no change gives 1.03", "least_change_taken_as_resolved": "0.65 eV"}}, "failed": {"barrier for electrons": "an error in a change of 1.63 eV, against a bar of 0.50 and 1.60 for predicting no change"}}, "known_limit": "Against 12 measured cases on GaN and SiC, ten of this method's conduction edges were within about 0.8 eV, as often high as low. MgO's was about 3 eV too low, and that of an oxide of Al and Ti 1.5 eV too high. So a change in the barrier for electrons between insulators was no better than predicting none.", "caveats": ["By our own rule, a cell is partly crystallised if its cations' strongest Bragg peak is over half a perfect crystal's. Glassy ones have 0.15 to 0.4 of it, and some lie between.", "The hybrid's gaps of these glasses can miss those of real films by about 2 eV either way. Silica's is 9.9 eV against a measured 8.9 (Afanas'ev and Stesmans, 2000), and MgO's barriers on GaN are 2.3 eV for holes and 0.1 for electrons, against a measured 1.2 and 2.8 (Supardan and colleagues, 2019)."], "against_photoemission": "This very pair wasn't compared. In the check's Ga₂O₃ on GaN, the insulator's conduction edge over the channel's valence edge is 0.38 eV below one group's measured value, and the barrier for holes is within 0.1 eV of one group's measured value. Nitrogen moves the valence edge, and this design may miss by another amount.", "quench_ps": 13.8, "partly_crystallised": false, "strongest_bragg_peak_of_the_cations": 0.283, "barriers_ev": {"electrons": 1.356, "holes": 0.247}, "r2scan_gap_at_one_k_point_ev": 1.793, "largest_force_left_ev_angstrom": 0.057, "structure_from_learned_potential": {"lattice_angstrom": [[9.567, 5.524, 0.0], [-9.567, 5.524, 0.0], [0.0, 0.0, 46.121]], "sites_fractional": [["Ga", 0.9981, 0.5014, 0.6054], ["Ga", 0.1632, 0.8349, 0.6048], ["Ga", 0.0037, 0.005, 0.6086], ["Ga", 0.1659, 0.3342, 0.6064], ["Ga", 0.3335, 0.6691, 0.6071], ["Ga", 0.3334, 0.1719, 0.6069], ["Ga", 0.498, 0.5044, 0.6087], ["Ga", 0.6674, 0.8368, 0.6137], ["Ga", 0.4972, 0.0017, 0.6107], ["Ga", 0.6639, 0.3365, 0.6077], ["Ga", 0.8318, 0.6727, 0.6076], ["Ga", 0.8307, 0.1669, 0.6088], ["N", 0.1668, 0.6689, 0.593], ["N", 0.3334, 0.0034, 0.5948], ["N", 0.1672, 0.1693, 0.5935], ["N", 0.3316, 0.5018, 0.594], ["N", 0.5025, 0.838, 0.5963], ["N", 0.499, 0.3382, 0.594], ["N", 0.6642, 0.6718, 0.5956], ["N", 0.8334, 0.0006, 0.5962], ["N", 0.6638, 0.1678, 0.5955], ["N", 0.8309, 0.5038, 0.5938], ["N", 0.9974, 0.8373, 0.5935], ["N", 0.9973, 0.3325, 0.5938], ["Ga", 0.1671, 0.6666, 0.5511], ["Ga", 0.3346, 0.001, 0.552], ["Ga", 0.1665, 0.1665, 0.5515], ["Ga", 0.3335, 0.5002, 0.5517], ["Ga", 0.5017, 0.8347, 0.5531], ["Ga", 0.5002, 0.3345, 0.5518], ["Ga", 0.666, 0.668, 0.5528], ["Ga", 0.8327, 0.9992, 0.5531], ["Ga", 0.6662, 0.1666, 0.5526], ["Ga", 0.8326, 0.5006, 0.5516], ["Ga", 0.999, 0.8339, 0.5514], ["Ga", 0.9993, 0.3325, 0.5516], ["N", 0.0, 0.5, 0.5382], ["N", 0.1667, 0.8333, 0.5382], ["N", 0.0, 0.0, 0.5382], ["N", 0.1667, 0.3333, 0.5382], ["N", 0.3333, 0.6667, 0.5382], ["N", 0.3333, 0.1667, 0.5382], ["N", 0.5, 0.5, 0.5382], ["N", 0.6667, 0.8333, 0.5382], ["N", 0.5, 0.0, 0.5382], ["N", 0.6667, 0.3333, 0.5382], ["N", 0.8333, 0.6667, 0.5382], ["N", 0.8333, 0.1667, 0.5382], ["Ga", 0.0, 0.5, 0.4957], ["Ga", 0.1667, 0.8333, 0.4957], ["Ga", 0.0, 0.0, 0.4957], ["Ga", 0.1667, 0.3333, 0.4957], ["Ga", 0.3333, 0.6667, 0.4957], ["Ga", 0.3333, 0.1667, 0.4957], ["Ga", 0.5, 0.5, 0.4957], ["Ga", 0.6667, 0.8333, 0.4957], ["Ga", 0.5, 0.0, 0.4957], ["Ga", 0.6667, 0.3333, 0.4957], ["Ga", 0.8333, 0.6667, 0.4957], ["Ga", 0.8333, 0.1667, 0.4957], ["N", 0.1667, 0.6667, 0.4818], ["N", 0.3333, 1.0, 0.4818], ["N", 0.1667, 0.1667, 0.4818], ["N", 0.3333, 0.5, 0.4818], ["N", 0.5, 0.8333, 0.4818], ["N", 0.5, 0.3333, 0.4818], ["N", 0.6667, 0.6667, 0.4818], ["N", 0.8333, 1.0, 0.4818], ["N", 0.6667, 0.1667, 0.4818], ["N", 0.8333, 0.5, 0.4818], ["N", 0.0, 0.8333, 0.4818], ["N", 1.0, 0.3333, 0.4818], ["Ga", 0.1667, 0.6667, 0.4394], ["Ga", 0.3333, 1.0, 0.4394], ["Ga", 0.1667, 0.1667, 0.4394], ["Ga", 0.3333, 0.5, 0.4394], ["Ga", 0.5, 0.8333, 0.4394], ["Ga", 0.5, 0.3333, 0.4394], ["Ga", 0.6667, 0.6667, 0.4394], ["Ga", 0.8333, 1.0, 0.4394], ["Ga", 0.6667, 0.1667, 0.4394], ["Ga", 0.8333, 0.5, 0.4394], ["Ga", 0.0, 0.8333, 0.4394], ["Ga", 1.0, 0.3333, 0.4394], ["N", 0.0, 0.5, 0.4255], ["N", 0.1667, 0.8333, 0.4255], ["N", 0.0, 0.0, 0.4255], ["N", 0.1667, 0.3333, 0.4255], ["N", 0.3333, 0.6667, 0.4255], ["N", 0.3333, 0.1667, 0.4255], ["N", 0.5, 0.5, 0.4255], ["N", 0.6667, 0.8333, 0.4255], ["N", 0.5, 0.0, 0.4255], ["N", 0.6667, 0.3333, 0.4255], ["N", 0.8333, 0.6667, 0.4255], ["N", 0.8333, 0.1667, 0.4255], ["Ga", 0.0, 0.5, 0.3831], ["Ga", 0.1667, 0.8333, 0.3831], ["Ga", 0.0, 0.0, 0.3831], ["Ga", 0.1667, 0.3333, 0.3831], ["Ga", 0.3333, 0.6667, 0.3831], ["Ga", 0.3333, 0.1667, 0.3831], ["Ga", 0.5, 0.5, 0.3831], ["Ga", 0.6667, 0.8333, 0.3831], ["Ga", 0.5, 0.0, 0.3831], ["Ga", 0.6667, 0.3333, 0.3831], ["Ga", 0.8333, 0.6667, 0.3831], ["Ga", 0.8333, 0.1667, 0.3831], ["N", 0.1667, 0.6667, 0.3692], ["N", 0.3333, 1.0, 0.3692], ["N", 0.1667, 0.1667, 0.3692], ["N", 0.3333, 0.5, 0.3692], ["N", 0.5, 0.8333, 0.3692], ["N", 0.5, 0.3333, 0.3692], ["N", 0.6667, 0.6667, 0.3692], ["N", 0.8333, 1.0, 0.3692], ["N", 0.6667, 0.1667, 0.3692], ["N", 0.8333, 0.5, 0.3692], ["N", 0.0, 0.8333, 0.3692], ["N", 1.0, 0.3333, 0.3692], ["H", 0.3333, 1.0, 0.3471], ["H", 0.1667, 0.1667, 0.3471], ["H", 0.3333, 0.5, 0.3471], ["H", 0.5, 0.8333, 0.3471], ["H", 0.6667, 0.6667, 0.3471], ["H", 0.6667, 0.1667, 0.3471], ["H", 0.8333, 0.5, 0.3471], ["H", 0.0, 0.8333, 0.3471], ["H", 1.0, 0.3333, 0.3471], ["Ga", 0.9976, 0.4988, 0.9984], ["Ga", 0.1661, 0.8302, 0.0016], ["Ga", 0.9979, 0.9908, 0.9996], ["Ga", 0.1652, 0.3339, 0.9984], ["Ga", 0.3307, 0.6637, 0.0034], ["Ga", 0.3316, 0.1635, 0.0077], ["Ga", 0.4975, 0.4988, 0.9985], ["Ga", 0.6672, 0.8254, 0.0011], ["Ga", 0.5024, 0.9978, 0.9993], ["Ga", 0.6618, 0.323, 0.9971], ["Ga", 0.828, 0.6593, 0.0002], ["Ga", 0.832, 0.1616, 0.9998], ["N", 0.1624, 0.663, 0.0148], ["N", 0.3363, 0.9988, 0.0145], ["N", 0.1634, 0.1638, 0.0129], ["N", 0.3319, 0.4951, 0.0142], ["N", 0.5009, 0.8326, 0.0147], ["N", 0.4995, 0.332, 0.0128], ["N", 0.6627, 0.6579, 0.0151], ["N", 0.835, 0.9964, 0.0138], ["N", 0.666, 0.1629, 0.0137], ["N", 0.8266, 0.4904, 0.0128], ["N", 0.9971, 0.8262, 0.0143], ["N", 0.9985, 0.3312, 0.0131], ["Ga", 0.1653, 0.6653, 0.0568], ["Ga", 0.3344, 0.9982, 0.0574], ["Ga", 0.1642, 0.1667, 0.0567], ["Ga", 0.3336, 0.4989, 0.0563], ["Ga", 0.5009, 0.8339, 0.0566], ["Ga", 0.5029, 0.3359, 0.0565], ["Ga", 0.6663, 0.6656, 0.0567], ["Ga", 0.8333, 0.9998, 0.0561], ["Ga", 0.6669, 0.1666, 0.0559], ["Ga", 0.8327, 0.4984, 0.0554], ["Ga", 0.999, 0.8321, 0.0564], ["Ga", 0.9997, 0.3335, 0.0556], ["N", 0.0, 0.5, 0.0702], ["N", 0.1667, 0.8333, 0.0702], ["N", 0.0, 0.0, 0.0702], ["N", 0.1667, 0.3333, 0.0702], ["N", 0.3333, 0.6667, 0.0702], ["N", 0.3333, 0.1667, 0.0702], ["N", 0.5, 0.5, 0.0702], ["N", 0.6667, 0.8333, 0.0702], ["N", 0.5, 0.0, 0.0702], ["N", 0.6667, 0.3333, 0.0702], ["N", 0.8333, 0.6667, 0.0702], ["N", 0.8333, 0.1667, 0.0702], ["Ga", 0.0, 0.5, 0.1126], ["Ga", 0.1667, 0.8333, 0.1126], ["Ga", 0.0, 0.0, 0.1126], ["Ga", 0.1667, 0.3333, 0.1126], ["Ga", 0.3333, 0.6667, 0.1126], ["Ga", 0.3333, 0.1667, 0.1126], ["Ga", 0.5, 0.5, 0.1126], ["Ga", 0.6667, 0.8333, 0.1126], ["Ga", 0.5, 0.0, 0.1126], ["Ga", 0.6667, 0.3333, 0.1126], ["Ga", 0.8333, 0.6667, 0.1126], ["Ga", 0.8333, 0.1667, 0.1126], ["N", 0.1667, 0.6667, 0.1265], ["N", 0.3333, 1.0, 0.1265], ["N", 0.1667, 0.1667, 0.1265], ["N", 0.3333, 0.5, 0.1265], ["N", 0.5, 0.8333, 0.1265], ["N", 0.5, 0.3333, 0.1265], ["N", 0.6667, 0.6667, 0.1265], ["N", 0.8333, 1.0, 0.1265], ["N", 0.6667, 0.1667, 0.1265], ["N", 0.8333, 0.5, 0.1265], ["N", 0.0, 0.8333, 0.1265], ["N", 1.0, 0.3333, 0.1265], ["Ga", 0.1667, 0.6667, 0.1689], ["Ga", 0.3333, 1.0, 0.1689], ["Ga", 0.1667, 0.1667, 0.1689], ["Ga", 0.3333, 0.5, 0.1689], ["Ga", 0.5, 0.8333, 0.1689], ["Ga", 0.5, 0.3333, 0.1689], ["Ga", 0.6667, 0.6667, 0.1689], ["Ga", 0.8333, 1.0, 0.1689], ["Ga", 0.6667, 0.1667, 0.1689], ["Ga", 0.8333, 0.5, 0.1689], ["Ga", 0.0, 0.8333, 0.1689], ["Ga", 1.0, 0.3333, 0.1689], ["N", 0.0, 0.5, 0.1828], ["N", 0.1667, 0.8333, 0.1828], ["N", 0.0, 0.0, 0.1828], ["N", 0.1667, 0.3333, 0.1828], ["N", 0.3333, 0.6667, 0.1828], ["N", 0.3333, 0.1667, 0.1828], ["N", 0.5, 0.5, 0.1828], ["N", 0.6667, 0.8333, 0.1828], ["N", 0.5, 0.0, 0.1828], ["N", 0.6667, 0.3333, 0.1828], ["N", 0.8333, 0.6667, 0.1828], ["N", 0.8333, 0.1667, 0.1828], ["Ga", 0.0, 0.5, 0.2252], ["Ga", 0.1667, 0.8333, 0.2252], ["Ga", 0.0, 0.0, 0.2252], ["Ga", 0.1667, 0.3333, 0.2252], ["Ga", 0.3333, 0.6667, 0.2252], ["Ga", 0.3333, 0.1667, 0.2252], ["Ga", 0.5, 0.5, 0.2252], ["Ga", 0.6667, 0.8333, 0.2252], ["Ga", 0.5, 0.0, 0.2252], ["Ga", 0.6667, 0.3333, 0.2252], ["Ga", 0.8333, 0.6667, 0.2252], ["Ga", 0.8333, 0.1667, 0.2252], ["N", 0.1667, 0.6667, 0.2391], ["N", 0.3333, 1.0, 0.2391], ["N", 0.1667, 0.1667, 0.2391], ["N", 0.3333, 0.5, 0.2391], ["N", 0.5, 0.8333, 0.2391], ["N", 0.5, 0.3333, 0.2391], ["N", 0.6667, 0.6667, 0.2391], ["N", 0.8333, 1.0, 0.2391], ["N", 0.6667, 0.1667, 0.2391], ["N", 0.8333, 0.5, 0.2391], ["N", 0.0, 0.8333, 0.2391], ["N", 1.0, 0.3333, 0.2391], ["H", 0.3333, 1.0, 0.2612], ["H", 0.1667, 0.1667, 0.2612], ["H", 0.3333, 0.5, 0.2612], ["H", 0.5, 0.8333, 0.2612], ["H", 0.6667, 0.6667, 0.2612], ["H", 0.6667, 0.1667, 0.2612], ["H", 0.8333, 0.5, 0.2612], ["H", 0.0, 0.8333, 0.2612], ["H", 1.0, 0.3333, 0.2612], ["O", 0.8603, 0.5266, 0.7892], ["N", 0.6611, 0.803, 0.9608], ["O", 0.4933, 0.6669, 0.7084], ["N", 0.9929, 0.4994, 0.647], ["Y", 0.4785, 0.2906, 0.9245], ["O", 0.517, 0.8712, 0.8348], ["Y", 0.3353, 0.5278, 0.681], ["Ga", 0.3872, 0.0717, 0.6705], ["O", 0.7817, 0.9372, 0.8535], ["O", 0.7991, 0.3209, 0.9148], ["O", 0.0379, 0.7643, 0.9141], ["O", 0.0233, 0.1249, 0.7013], ["O", 0.6474, 0.5041, 0.9115], ["O", 0.2423, 0.8146, 0.8286], ["Y", 0.7001, 0.0624, 0.8141], ["O", 0.4324, 0.7271, 0.915], ["Ga", 0.0229, 0.5186, 0.7128], ["Y", 0.9313, 0.9318, 0.7343], ["O", 0.3457, 0.1912, 0.6476], ["O", 0.9332, 0.8095, 0.6996], ["O", 0.9997, 0.9706, 0.9597], ["O", 0.0927, 0.4099, 0.6953], ["O", 0.209, 0.0994, 0.8639], ["Ga", 0.8517, 0.1058, 0.8765], ["Y", 0.3263, 0.5058, 0.93], ["O", 0.7882, 0.2166, 0.7785], ["O", 0.2467, 0.1044, 0.9252], ["Y", 0.7167, 0.3077, 0.869], ["Ga", 0.3752, 0.8139, 0.8004], ["Y", 0.2891, 0.8757, 0.7274], ["O", 0.2343, 0.7781, 0.7694], ["O", 0.7492, 0.9352, 0.7172], ["O", 0.8371, 0.1778, 0.6494], ["Ga", 0.1544, 0.1793, 0.6723], ["O", 0.1703, 0.6841, 0.6995], ["O", 0.8036, 0.6416, 0.9608], ["Y", 0.674, 0.0222, 0.683], ["O", 0.9986, 0.5128, 0.9588], ["O", 0.4925, 0.0115, 0.6514], ["Ga", 0.2091, 0.0413, 0.7756], ["Y", 0.6984, 0.7112, 0.6889], ["O", 0.8258, 0.1529, 0.9595], ["N", 0.0016, 0.1544, 0.9032], ["O", 0.625, 0.3529, 0.7459], ["O", 0.3387, 0.6768, 0.9639], ["O", 0.5196, 0.6327, 0.8576], ["O", 0.6186, 0.2721, 0.958], ["O", 0.1409, 0.1288, 0.7523], ["Ga", 0.0409, 0.322, 0.8321], ["O", 0.3602, 0.0818, 0.7519], ["O", 0.4899, 0.4895, 0.9575], ["O", 0.3101, 0.3199, 0.6941], ["O", 0.6201, 0.4842, 0.6957], ["Y", 0.8938, 0.8993, 0.8172], ["O", 0.2891, 0.852, 0.8882], ["Ga", 0.4939, 0.2803, 0.8158], ["Y", 0.2276, 0.7325, 0.9291], ["Y", 0.5709, 0.836, 0.879], ["Y", 0.6902, 0.551, 0.774], ["N", 0.6919, 0.0313, 0.9057], ["O", 0.4796, 0.5035, 0.6488], ["Y", 0.8595, 0.5403, 0.9268], ["Y", 0.5746, 0.803, 0.7481], ["O", 0.7285, 0.7166, 0.7447], ["O", 0.5162, 0.988, 0.9583], ["O", 0.4815, 0.3788, 0.7862], ["Ga", 0.9207, 0.4005, 0.7825], ["O", 0.0164, 0.1318, 0.8164], ["Y", 0.0838, 0.7074, 0.8681], ["O", 0.5231, 0.9629, 0.7798], ["O", 0.7036, 0.6709, 0.8167], ["N", 0.8629, 0.2391, 0.8495], ["N", 0.4203, 0.6688, 0.7906], ["O", 0.1684, 0.3503, 0.9588], ["O", 0.1968, 0.8591, 0.9627], ["O", 0.5164, 0.1761, 0.8923], ["O", 0.1468, 0.3172, 0.6471], ["O", 0.8642, 0.5073, 0.699], ["O", 0.15, 0.8161, 0.6451], ["Ga", 0.1913, 0.1832, 0.8302], ["O", 0.2723, 0.4109, 0.7559], ["Ga", 0.2646, 0.4865, 0.7925], ["Y", 0.3689, 0.0249, 0.8589], ["O", 0.0079, 0.4393, 0.7468], ["Ga", 0.6631, 0.6495, 0.9392], ["Ga", 0.9937, 0.335, 0.6609], ["O", 0.5672, 0.1731, 0.8297], ["Ga", 0.569, 0.7291, 0.8167], ["N", 0.2494, 0.3749, 0.8323], ["Ga", 0.8352, 0.5159, 0.6594], ["Ga", 0.4919, 0.36, 0.6686], ["Ga", 0.5153, 0.8244, 0.9488], ["Ga", 0.1734, 0.1721, 0.8968], ["O", 0.2244, 0.9748, 0.6915], ["O", 0.4899, 0.2177, 0.696], ["O", 0.8454, 0.6811, 0.6483], ["O", 0.5425, 0.3941, 0.8495], ["Y", 0.0623, 0.7115, 0.7985], ["O", 0.7363, 0.2168, 0.7091], ["O", 0.9654, 0.7687, 0.8413], ["Y", 0.8357, 0.97, 0.9316], ["O", 0.0543, 0.0168, 0.648], ["Y", 0.9937, 0.3311, 0.9309], ["Y", 0.0733, 0.2805, 0.7362], ["Y", 0.3901, 0.2955, 0.7391], ["Ga", 0.684, 0.356, 0.708], ["Ga", 0.1151, 0.9281, 0.9382], ["O", 0.6748, 0.8473, 0.6535], ["O", 0.2989, 0.1186, 0.8113], ["Ga", 0.4014, 0.4416, 0.858], ["O", 0.7317, 0.771, 0.9048], ["N", 0.0847, 0.468, 0.8054], ["Y", 0.7333, 0.6356, 0.8655], ["O", 0.6621, 0.3688, 0.6475], ["O", 0.3382, 0.3629, 0.8964], ["O", 0.032, 0.8823, 0.7798], ["O", 0.8624, 0.5353, 0.8759], ["O", 0.3098, 0.6563, 0.6471], ["Ga", 0.6714, 0.1464, 0.9349], ["Y", 0.6002, 0.1364, 0.7493], ["Ga", 0.053, 0.8742, 0.6697], ["O", 0.5011, 0.9431, 0.7191], ["O", 0.1475, 0.5265, 0.9092], ["O", 0.7229, 0.895, 0.7914], ["Ga", 0.1582, 0.6659, 0.6593]]}, "structure_after_r2scan": {"lattice_angstrom": [[9.567, 5.524, 0.0], [-9.567, 5.524, 0.0], [0.0, 0.0, 46.121]], "sites_fractional": [["Ga", 0.9986, 0.502, 0.6058], ["Ga", 0.1638, 0.8352, 0.6051], ["Ga", 0.005, 0.0057, 0.6091], ["Ga", 0.1666, 0.3346, 0.6067], ["Ga", 0.334, 0.6694, 0.6074], ["Ga", 0.3349, 0.1724, 0.6071], ["Ga", 0.4985, 0.5044, 0.6088], ["Ga", 0.6682, 0.8372, 0.6136], ["Ga", 0.4981, 0.0024, 0.6108], ["Ga", 0.6652, 0.3375, 0.6077], ["Ga", 0.8324, 0.6731, 0.6079], ["Ga", 0.8318, 0.1677, 0.609], ["N", 0.1674, 0.6694, 0.5931], ["N", 0.3339, 0.0036, 0.5948], ["N", 0.1683, 0.1699, 0.5937], ["N", 0.3321, 0.5022, 0.594], ["N", 0.5029, 0.8384, 0.5962], ["N", 0.5001, 0.3387, 0.5939], ["N", 0.6649, 0.6719, 0.5956], ["N", 0.8349, 0.0017, 0.5963], ["N", 0.6649, 0.1685, 0.5955], ["N", 0.8321, 0.5048, 0.5937], ["N", 0.9984, 0.8381, 0.5937], ["N", 0.9984, 0.3335, 0.5938], ["Ga", 0.1672, 0.6667, 0.5513], ["Ga", 0.3347, 0.001, 0.5522], ["Ga", 0.1666, 0.1666, 0.5517], ["Ga", 0.3335, 0.5002, 0.5519], ["Ga", 0.5017, 0.8348, 0.5533], ["Ga", 0.5002, 0.3346, 0.5519], ["Ga", 0.6662, 0.668, 0.553], ["Ga", 0.833, 0.9994, 0.5533], ["Ga", 0.6663, 0.1666, 0.5527], ["Ga", 0.8328, 0.5008, 0.5518], ["Ga", 0.9991, 0.834, 0.5517], ["Ga", 0.9994, 0.3326, 0.5518], ["N", 0.0, 0.5, 0.5382], ["N", 0.1667, 0.8333, 0.5382], ["N", 0.0, 0.0, 0.5382], ["N", 0.1667, 0.3333, 0.5382], ["N", 0.3333, 0.6667, 0.5382], ["N", 0.3333, 0.1667, 0.5382], ["N", 0.5, 0.5, 0.5382], ["N", 0.6667, 0.8333, 0.5382], ["N", 0.5, 0.0, 0.5382], ["N", 0.6667, 0.3333, 0.5382], ["N", 0.8333, 0.6667, 0.5382], ["N", 0.8333, 0.1667, 0.5382], ["Ga", 0.0, 0.5, 0.4957], ["Ga", 0.1667, 0.8333, 0.4957], ["Ga", 0.0, 0.0, 0.4957], ["Ga", 0.1667, 0.3333, 0.4957], ["Ga", 0.3333, 0.6667, 0.4957], ["Ga", 0.3333, 0.1667, 0.4957], ["Ga", 0.5, 0.5, 0.4957], ["Ga", 0.6667, 0.8333, 0.4957], ["Ga", 0.5, 0.0, 0.4957], ["Ga", 0.6667, 0.3333, 0.4957], ["Ga", 0.8333, 0.6667, 0.4957], ["Ga", 0.8333, 0.1667, 0.4957], ["N", 0.1667, 0.6667, 0.4818], ["N", 0.3333, 1.0, 0.4818], ["N", 0.1667, 0.1667, 0.4818], ["N", 0.3333, 0.5, 0.4818], ["N", 0.5, 0.8333, 0.4818], ["N", 0.5, 0.3333, 0.4818], ["N", 0.6667, 0.6667, 0.4818], ["N", 0.8333, 1.0, 0.4818], ["N", 0.6667, 0.1667, 0.4818], ["N", 0.8333, 0.5, 0.4818], ["N", 0.0, 0.8333, 0.4818], ["N", 1.0, 0.3333, 0.4818], ["Ga", 0.1667, 0.6667, 0.4394], ["Ga", 0.3333, 1.0, 0.4394], ["Ga", 0.1667, 0.1667, 0.4394], ["Ga", 0.3333, 0.5, 0.4394], ["Ga", 0.5, 0.8333, 0.4394], ["Ga", 0.5, 0.3333, 0.4394], ["Ga", 0.6667, 0.6667, 0.4394], ["Ga", 0.8333, 1.0, 0.4394], ["Ga", 0.6667, 0.1667, 0.4394], ["Ga", 0.8333, 0.5, 0.4394], ["Ga", 0.0, 0.8333, 0.4394], ["Ga", 1.0, 0.3333, 0.4394], ["N", 0.0, 0.5, 0.4255], ["N", 0.1667, 0.8333, 0.4255], ["N", 0.0, 0.0, 0.4255], ["N", 0.1667, 0.3333, 0.4255], ["N", 0.3333, 0.6667, 0.4255], ["N", 0.3333, 0.1667, 0.4255], ["N", 0.5, 0.5, 0.4255], ["N", 0.6667, 0.8333, 0.4255], ["N", 0.5, 0.0, 0.4255], ["N", 0.6667, 0.3333, 0.4255], ["N", 0.8333, 0.6667, 0.4255], ["N", 0.8333, 0.1667, 0.4255], ["Ga", 0.0, 0.5, 0.3831], ["Ga", 0.1667, 0.8333, 0.3831], ["Ga", 0.0, 0.0, 0.3831], ["Ga", 0.1667, 0.3333, 0.3831], ["Ga", 0.3333, 0.6667, 0.3831], ["Ga", 0.3333, 0.1667, 0.3831], ["Ga", 0.5, 0.5, 0.3831], ["Ga", 0.6667, 0.8333, 0.3831], ["Ga", 0.5, 0.0, 0.3831], ["Ga", 0.6667, 0.3333, 0.3831], ["Ga", 0.8333, 0.6667, 0.3831], ["Ga", 0.8333, 0.1667, 0.3831], ["N", 0.1667, 0.6667, 0.3692], ["N", 0.3333, 1.0, 0.3692], ["N", 0.1667, 0.1667, 0.3692], ["N", 0.3333, 0.5, 0.3692], ["N", 0.5, 0.8333, 0.3692], ["N", 0.5, 0.3333, 0.3692], ["N", 0.6667, 0.6667, 0.3692], ["N", 0.8333, 1.0, 0.3692], ["N", 0.6667, 0.1667, 0.3692], ["N", 0.8333, 0.5, 0.3692], ["N", 0.0, 0.8333, 0.3692], ["N", 1.0, 0.3333, 0.3692], ["H", 0.3333, 1.0, 0.3471], ["H", 0.1667, 0.1667, 0.3471], ["H", 0.3333, 0.5, 0.3471], ["H", 0.5, 0.8333, 0.3471], ["H", 0.6667, 0.6667, 0.3471], ["H", 0.6667, 0.1667, 0.3471], ["H", 0.8333, 0.5, 0.3471], ["H", 0.0, 0.8333, 0.3471], ["H", 1.0, 0.3333, 0.3471], ["Ga", 0.9985, 0.4987, 0.9984], ["Ga", 0.1677, 0.8307, 0.0014], ["Ga", 0.9996, 0.9915, 0.9995], ["Ga", 0.167, 0.3351, 0.9982], ["Ga", 0.3323, 0.6646, 0.0029], ["Ga", 0.3334, 0.1643, 0.0067], ["Ga", 0.4996, 0.5002, 0.9982], ["Ga", 0.6691, 0.8261, 0.0008], ["Ga", 0.504, 0.9984, 0.9989], ["Ga", 0.6632, 0.3233, 0.997], ["Ga", 0.8297, 0.6598, 1.0], ["Ga", 0.8339, 0.1626, 0.9995], ["N", 0.164, 0.6634, 0.0147], ["N", 0.3381, 0.9996, 0.0144], ["N", 0.1652, 0.1646, 0.0128], ["N", 0.3339, 0.4964, 0.014], ["N", 0.5025, 0.8334, 0.0146], ["N", 0.5011, 0.3329, 0.0127], ["N", 0.6647, 0.6587, 0.015], ["N", 0.8367, 0.9973, 0.0137], ["N", 0.6675, 0.1632, 0.0136], ["N", 0.8279, 0.491, 0.0129], ["N", 0.9987, 0.8268, 0.0143], ["N", 0.0001, 0.3317, 0.0131], ["Ga", 0.1654, 0.6653, 0.0565], ["Ga", 0.3346, 0.9985, 0.0571], ["Ga", 0.1644, 0.1668, 0.0564], ["Ga", 0.3337, 0.4991, 0.0561], ["Ga", 0.501, 0.834, 0.0564], ["Ga", 0.5029, 0.336, 0.0562], ["Ga", 0.6664, 0.6656, 0.0564], ["Ga", 0.8335, 1.0, 0.0559], ["Ga", 0.667, 0.1666, 0.0557], ["Ga", 0.8327, 0.4985, 0.0553], ["Ga", 0.999, 0.832, 0.0563], ["Ga", 0.9998, 0.3335, 0.0554], ["N", 0.0, 0.5, 0.0702], ["N", 0.1667, 0.8333, 0.0702], ["N", 0.0, 0.0, 0.0702], ["N", 0.1667, 0.3333, 0.0702], ["N", 0.3333, 0.6667, 0.0702], ["N", 0.3333, 0.1667, 0.0702], ["N", 0.5, 0.5, 0.0702], ["N", 0.6667, 0.8333, 0.0702], ["N", 0.5, 0.0, 0.0702], ["N", 0.6667, 0.3333, 0.0702], ["N", 0.8333, 0.6667, 0.0702], ["N", 0.8333, 0.1667, 0.0702], ["Ga", 0.0, 0.5, 0.1126], ["Ga", 0.1667, 0.8333, 0.1126], ["Ga", 0.0, 0.0, 0.1126], ["Ga", 0.1667, 0.3333, 0.1126], ["Ga", 0.3333, 0.6667, 0.1126], ["Ga", 0.3333, 0.1667, 0.1126], ["Ga", 0.5, 0.5, 0.1126], ["Ga", 0.6667, 0.8333, 0.1126], ["Ga", 0.5, 0.0, 0.1126], ["Ga", 0.6667, 0.3333, 0.1126], ["Ga", 0.8333, 0.6667, 0.1126], ["Ga", 0.8333, 0.1667, 0.1126], ["N", 0.1667, 0.6667, 0.1265], ["N", 0.3333, 1.0, 0.1265], ["N", 0.1667, 0.1667, 0.1265], ["N", 0.3333, 0.5, 0.1265], ["N", 0.5, 0.8333, 0.1265], ["N", 0.5, 0.3333, 0.1265], ["N", 0.6667, 0.6667, 0.1265], ["N", 0.8333, 1.0, 0.1265], ["N", 0.6667, 0.1667, 0.1265], ["N", 0.8333, 0.5, 0.1265], ["N", 0.0, 0.8333, 0.1265], ["N", 1.0, 0.3333, 0.1265], ["Ga", 0.1667, 0.6667, 0.1689], ["Ga", 0.3333, 1.0, 0.1689], ["Ga", 0.1667, 0.1667, 0.1689], ["Ga", 0.3333, 0.5, 0.1689], ["Ga", 0.5, 0.8333, 0.1689], ["Ga", 0.5, 0.3333, 0.1689], ["Ga", 0.6667, 0.6667, 0.1689], ["Ga", 0.8333, 1.0, 0.1689], ["Ga", 0.6667, 0.1667, 0.1689], ["Ga", 0.8333, 0.5, 0.1689], ["Ga", 0.0, 0.8333, 0.1689], ["Ga", 1.0, 0.3333, 0.1689], ["N", 0.0, 0.5, 0.1828], ["N", 0.1667, 0.8333, 0.1828], ["N", 0.0, 0.0, 0.1828], ["N", 0.1667, 0.3333, 0.1828], ["N", 0.3333, 0.6667, 0.1828], ["N", 0.3333, 0.1667, 0.1828], ["N", 0.5, 0.5, 0.1828], ["N", 0.6667, 0.8333, 0.1828], ["N", 0.5, 0.0, 0.1828], ["N", 0.6667, 0.3333, 0.1828], ["N", 0.8333, 0.6667, 0.1828], ["N", 0.8333, 0.1667, 0.1828], ["Ga", 0.0, 0.5, 0.2252], ["Ga", 0.1667, 0.8333, 0.2252], ["Ga", 0.0, 0.0, 0.2252], ["Ga", 0.1667, 0.3333, 0.2252], ["Ga", 0.3333, 0.6667, 0.2252], ["Ga", 0.3333, 0.1667, 0.2252], ["Ga", 0.5, 0.5, 0.2252], ["Ga", 0.6667, 0.8333, 0.2252], ["Ga", 0.5, 0.0, 0.2252], ["Ga", 0.6667, 0.3333, 0.2252], ["Ga", 0.8333, 0.6667, 0.2252], ["Ga", 0.8333, 0.1667, 0.2252], ["N", 0.1667, 0.6667, 0.2391], ["N", 0.3333, 1.0, 0.2391], ["N", 0.1667, 0.1667, 0.2391], ["N", 0.3333, 0.5, 0.2391], ["N", 0.5, 0.8333, 0.2391], ["N", 0.5, 0.3333, 0.2391], ["N", 0.6667, 0.6667, 0.2391], ["N", 0.8333, 1.0, 0.2391], ["N", 0.6667, 0.1667, 0.2391], ["N", 0.8333, 0.5, 0.2391], ["N", 0.0, 0.8333, 0.2391], ["N", 1.0, 0.3333, 0.2391], ["H", 0.3333, 1.0, 0.2612], ["H", 0.1667, 0.1667, 0.2612], ["H", 0.3333, 0.5, 0.2612], ["H", 0.5, 0.8333, 0.2612], ["H", 0.6667, 0.6667, 0.2612], ["H", 0.6667, 0.1667, 0.2612], ["H", 0.8333, 0.5, 0.2612], ["H", 0.0, 0.8333, 0.2612], ["H", 1.0, 0.3333, 0.2612], ["O", 0.8647, 0.5269, 0.7892], ["N", 0.6657, 0.804, 0.9607], ["O", 0.4955, 0.6659, 0.7088], ["N", 0.993, 0.5003, 0.6473], ["Y", 0.4838, 0.2922, 0.9238], ["O", 0.524, 0.8743, 0.8347], ["Y", 0.3373, 0.5288, 0.6814], ["Ga", 0.3915, 0.0745, 0.6708], ["O", 0.7879, 0.9373, 0.8536], ["O", 0.8025, 0.323, 0.9147], ["O", 0.045, 0.7683, 0.9138], ["O", 0.0227, 0.1277, 0.7018], ["O", 0.6536, 0.5056, 0.9114], ["O", 0.2482, 0.8158, 0.8284], ["Y", 0.7062, 0.0645, 0.8138], ["O", 0.4381, 0.7288, 0.9148], ["Ga", 0.0274, 0.5211, 0.7133], ["Y", 0.933, 0.9329, 0.7348], ["O", 0.3505, 0.1923, 0.6475], ["O", 0.937, 0.8115, 0.7], ["O", 0.0025, 0.9712, 0.9598], ["O", 0.0949, 0.4112, 0.6955], ["O", 0.217, 0.1021, 0.8643], ["Ga", 0.8568, 0.1069, 0.8763], ["Y", 0.3294, 0.508, 0.9296], ["O", 0.795, 0.2175, 0.7779], ["O", 0.2521, 0.1079, 0.926], ["Y", 0.7224, 0.3108, 0.8687], ["Ga", 0.381, 0.8147, 0.8003], ["Y", 0.2937, 0.8778, 0.7277], ["O", 0.2398, 0.7769, 0.7691], ["O", 0.7501, 0.9306, 0.7163], ["O", 0.838, 0.1789, 0.6494], ["Ga", 0.1538, 0.1815, 0.673], ["O", 0.1745, 0.6865, 0.6997], ["O", 0.8079, 0.6424, 0.9607], ["Y", 0.6765, 0.0229, 0.6833], ["O", 0.9971, 0.5092, 0.959], ["O", 0.4946, 0.0128, 0.6513], ["Ga", 0.2131, 0.0435, 0.7758], ["Y", 0.7017, 0.7153, 0.6893], ["O", 0.8294, 0.1546, 0.9594], ["N", 0.0071, 0.156, 0.903], ["O", 0.6288, 0.3555, 0.746], ["O", 0.3421, 0.6784, 0.9636], ["O", 0.5264, 0.6346, 0.8579], ["O", 0.6195, 0.2719, 0.958], ["O", 0.1438, 0.1292, 0.7523], ["Ga", 0.0459, 0.3216, 0.8319], ["O", 0.3641, 0.0836, 0.7521], ["O", 0.4934, 0.4927, 0.9574], ["O", 0.3115, 0.3204, 0.6943], ["O", 0.6274, 0.4882, 0.6947], ["Y", 0.9005, 0.9011, 0.8171], ["O", 0.2967, 0.8539, 0.8876], ["Ga", 0.4988, 0.2821, 0.8158], ["Y", 0.2364, 0.7395, 0.9286], ["Y", 0.5754, 0.8374, 0.8787], ["Y", 0.6953, 0.5528, 0.7744], ["N", 0.6975, 0.0329, 0.9055], ["O", 0.4781, 0.5022, 0.6486], ["Y", 0.8662, 0.5433, 0.9264], ["Y", 0.5787, 0.8041, 0.7483], ["O", 0.7327, 0.7184, 0.745], ["O", 0.5194, 0.9879, 0.9581], ["O", 0.4866, 0.3811, 0.7864], ["Ga", 0.9266, 0.4016, 0.7828], ["O", 0.0232, 0.1331, 0.8168], ["Y", 0.0904, 0.7082, 0.8678], ["O", 0.528, 0.9646, 0.7796], ["O", 0.711, 0.6741, 0.8168], ["N", 0.8681, 0.2409, 0.8495], ["N", 0.4263, 0.6698, 0.7911], ["O", 0.1715, 0.3534, 0.9587], ["O", 0.1992, 0.8599, 0.9628], ["O", 0.5217, 0.1766, 0.8922], ["O", 0.1464, 0.3177, 0.6472], ["O", 0.8687, 0.5092, 0.6994], ["O", 0.1497, 0.8154, 0.6453], ["Ga", 0.198, 0.1856, 0.8307], ["O", 0.2767, 0.4105, 0.7566], ["Ga", 0.2711, 0.4874, 0.7934], ["Y", 0.3751, 0.0266, 0.8583], ["O", 0.0149, 0.444, 0.7473], ["Ga", 0.6674, 0.6503, 0.9391], ["Ga", 0.9937, 0.336, 0.6615], ["O", 0.5734, 0.1754, 0.8295], ["Ga", 0.5759, 0.7316, 0.8169], ["N", 0.2562, 0.3772, 0.8324], ["Ga", 0.8356, 0.518, 0.6602], ["Ga", 0.4942, 0.3614, 0.6688], ["Ga", 0.5206, 0.8254, 0.9485], ["Ga", 0.1794, 0.1743, 0.8971], ["O", 0.2286, 0.9774, 0.6918], ["O", 0.4933, 0.2207, 0.6962], ["O", 0.846, 0.6824, 0.6483], ["O", 0.549, 0.3957, 0.8496], ["Y", 0.0682, 0.7114, 0.7983], ["O", 0.7388, 0.2189, 0.7088], ["O", 0.9718, 0.7696, 0.841], ["Y", 0.8401, 0.9709, 0.9312], ["O", 0.0567, 0.0187, 0.6484], ["Y", 0.9971, 0.3328, 0.9303], ["Y", 0.078, 0.2835, 0.7369], ["Y", 0.3928, 0.2969, 0.7396], ["Ga", 0.6875, 0.3591, 0.7083], ["Ga", 0.1191, 0.9304, 0.9383], ["O", 0.6751, 0.848, 0.6532], ["O", 0.3044, 0.1208, 0.8113], ["Ga", 0.4086, 0.4438, 0.8581], ["O", 0.7362, 0.7717, 0.9049], ["N", 0.0902, 0.4685, 0.8057], ["Y", 0.7408, 0.6399, 0.8655], ["O", 0.6644, 0.3708, 0.6472], ["O", 0.3436, 0.3653, 0.8965], ["O", 0.0385, 0.8823, 0.7797], ["O", 0.8692, 0.5381, 0.8758], ["O", 0.3094, 0.6555, 0.6472], ["Ga", 0.675, 0.1474, 0.9344], ["Y", 0.6049, 0.139, 0.7494], ["Ga", 0.0577, 0.8775, 0.6703], ["O", 0.5051, 0.9454, 0.719], ["O", 0.1501, 0.5312, 0.9095], ["O", 0.7309, 0.8984, 0.7911], ["Ga", 0.1588, 0.666, 0.6598]]}, "definitions": "The barrier for holes is the channel's valence edge less the insulator's, and that for electrons is the insulator's conduction edge less the channel's. By our own rule, the glass's valence edge passes over one filled level for every 20 anions, which in oxides usually puts it 0.2 to 0.7 eV under the highest, and with nitrogen can put it further. Its conduction edge passes over up to as many empty levels that are spread over fewer than ten atoms.", "run_times": ["r²SCAN and HSE06 on the channel's crystal (4 atoms): 11 s on 16 vCPUs (Intel Xeon).", "melt, quench and vibrations of the glass with PET-MAD, 6 runs (112 atoms): 2,056 to 2,208 s each on 4 vCPUs (AMD EPYC).", "r²SCAN relaxation of the glass in the DFT code, 6 runs (112 atoms): 217 to 766 s each on 16 vCPUs (Intel Xeon).", "levels of the glass in the DFT code, once with HSE06 and twice with dielectric-dependent PBE0, 6 runs (112 atoms): 439 to 732 s each on 16 vCPUs (Intel Xeon).", "melt and quench of the insulator on the channel with PET-MAD, 10 runs (293 atoms): 1,426 to 2,333 s each on 16 vCPUs (AMD EPYC).", "r²SCAN relaxation of the stack in the DFT code, 10 runs (383 atoms): 389 to 829 s each on 16 vCPUs (Intel Xeon)."]}